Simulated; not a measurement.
{"material": "MoS₂ on WSeTe", "family": "stacked monolayers of transition-metal dichalcogenides", "design": {"first": "WSeTe", "second": "MoS2"}, "what": "The band offsets of one monolayer on another. The barrier for an electron is the second sheet's conduction edge less the first's, and for a hole the first's valence edge less the second's. Where a sheet's two faces are of different elements, the one named last faces the other sheet. A polar sheet's free structure may be given either way up. No sheet's stability was tested. Structures are Cartesian, in Å.", "method": "Each free sheet is relaxed in r²SCAN+rVV10 within its structure type, after a rough relaxation in PBEsol. Its band edges against the vacuum are HSE06's, with r²SCAN's shift by spin–orbit coupling. A slightly strained common cell, relaxed in r²SCAN+rVV10, adds the dipole that joining makes. It stands for a twisted or incommensurate stack, on which the spacing and binding depend. The sheets' mixing of states and screening of each other are left out, as are excitons, and an alloy is one ordered cell. All is in VASP, without spin polarisation.", "check_against_measurements": {"summary": "Five measured barriers for electrons, all between dichalcogenides of Mo, W or Pt, were missed by 0.07 eV on average, and the difference between two that share a sheet by 0.13 eV, against 0.29 for predicting no change. Three are differences of excitons' energies that neglect their binding, so are probably too small (Baranowski 2017, Catanzaro 2023, Zhao 2024), one is converted from a valence offset (Li 2021, with Goryca 2019's gaps), and the only one from tunnelling spectra was missed by 0.26 eV (Zhang 2025). No polar sheet, no sheet of Zr, Hf or Pd, and no gap or binding energy was checked.", "properties": {"barrier for electrons": {"bar": "missed, with only five measured junctions and four independent changes, where it asks for six of each (their error in a change was 0.13 eV, against 0.29 for predicting none)", "least_change_taken_as_resolved": "0.3 eV"}}, "failed": {"barrier for holes": "an error in a change of 1.12 eV, against a bar of 0.35 and 1.07 for predicting no change, mostly through three doubtful measurements among nine"}}, "first": {"name": "WSeTe", "formula": "WTeSe", "structure_type": "trigonal prisms, like MoS₂", "edges_against_the_facing_vacuum_eV": {"r2SCAN": {"valence": -4.731, "conduction": -3.255}, "HSE06": {"valence": -4.903, "conduction": -3.104}, "HSE06_with_spin_orbit_shift": {"valence": -4.648, "conduction": -3.154}}, "edges_in_this_cell's_zone": ["K", "K"], "gap_eV": 1.493, "least_direct_gap_eV": 1.493, "vacuum_rise_from_far_to_facing_side_eV": -0.772, "before_relaxing": {"symbols": ["Se", "W", "Te"], "cell": [[3.3667, 0.0, 0.0], [-1.68335, 2.915648, 0.0], [0.0, 0.0, 17.626594]], "positions": [[-0.0, 1.943765, 7.0], [0.0, 0.0, 8.681272], [-0.0, 1.943765, 10.626594]]}, "relaxed": {"symbols": ["Se", "W", "Te"], "cell": [[3.420132, 0.0, 0.0], [-1.710066, 2.961921, 0.0], [0.0, 0.0, 17.471381]], "positions": [[-0.0, 1.974614, 7.0], [-0.0, 0.0, 8.614194], [-0.0, 1.974614, 10.471381]]}}, "second": {"name": "MoS2", "formula": "MoS2", "structure_type": "trigonal prisms, like MoS₂", "edges_against_the_facing_vacuum_eV": {"r2SCAN": {"valence": -6.111, "conduction": -4.344}, "HSE06": {"valence": -6.361, "conduction": -4.207}, "HSE06_with_spin_orbit_shift": {"valence": -6.286, "conduction": -4.212}}, "edges_in_this_cell's_zone": ["K", "K"], "gap_eV": 2.074, "least_direct_gap_eV": 2.074, "vacuum_rise_from_far_to_facing_side_eV": 0.0, "before_relaxing": {"symbols": ["S", "Mo", "S"], "cell": [[3.1571, 0.0, 0.0], [-1.57855, 2.734129, 0.0], [0.0, 0.0, 17.153204]], "positions": [[-0.0, 1.822753, 7.0], [0.0, 0.0, 8.576602], [-0.0, 1.822753, 10.153204]]}, "relaxed": {"symbols": ["S", "Mo", "S"], "cell": [[3.174149, 0.0, 0.0], [-1.587075, 2.748894, 0.0], [0.0, 0.0, 17.111484]], "positions": [[-0.0, 1.832596, 7.0], [-0.0, 0.0, 8.555742], [-0.0, 1.832596, 10.111484]]}}, "alignment": "type II, with electrons in MoS₂ and holes in WSeTe, 0.58 eV apart", "barriers_from_first_into_second_eV": {"electron": -0.917, "hole": 1.497}, "stack": {"principal_strains": [[0.0057, 0.0057], [-0.0056, -0.0056]], "spacing_A": 3.641, "rigid_binding_meV_per_A2": 18.0, "rise_of_second_sheet_by_the_dipole_eV": 0.141, "before_relaxing": {"symbols": ["Se", "W", "Te", "Se", "W", "Te", "Se", "W", "Te", "Se", "W", "Te", "Se", "W", "Te", "Se", "W", "Te", "Se", "W", "Te", "Se", "W", "Te", "Se", "W", "Te", "Se", "W", "Te", "Se", "W", "Te", "Se", "W", "Te", "Se", "W", "Te", "Se", "W", "Te", "Se", "W", "Te", "Se", "W", "Te", "S", "Mo", "S", "S", "Mo", "S", "S", "Mo", "S", "S", "Mo", "S", "S", "Mo", "S", "S", "Mo", "S", "S", "Mo", "S", "S", "Mo", "S", "S", "Mo", "S", "S", "Mo", "S", "S", "Mo", "S", "S", "Mo", "S", "S", "Mo", "S", "S", "Mo", "S", "S", "Mo", "S", "S", "Mo", "S", "S", "Mo", "S", "S", "Mo", "S", "S", "Mo", "S"], "cell": [[13.75838, 0.0, 0.0], [-6.87919, 11.915108, 0.0], [0.0, 0.0, 24.074865]], "positions": [[0.0, 1.985851, 7.0], [0.0, 0.0, 8.614194], [0.0, 1.985851, 10.471381], [-1.719797, 4.964628, 7.0], [-1.719797, 2.978777, 8.614194], [-1.719797, 4.964628, 10.471381], [-3.439595, 7.943405, 7.0], [-3.439595, 5.957554, 8.614194], [-3.439595, 7.943405, 10.471381], [-5.159392, 10.922182, 7.0], [-5.159392, 8.936331, 8.614194], [-5.159392, 10.922182, 10.471381], [3.439595, 1.985851, 7.0], [3.439595, 0.0, 8.614194], [3.439595, 1.985851, 10.471381], [1.719798, 4.964628, 7.0], [1.719798, 2.978777, 8.614194], [1.719798, 4.964628, 10.471381], [0.0, 7.943405, 7.0], [0.0, 5.957554, 8.614194], [0.0, 7.943405, 10.471381], [-1.719797, 10.922182, 7.0], [-1.719797, 8.936331, 8.614194], [-1.719797, 10.922182, 10.471381], [6.87919, 1.985851, 7.0], [6.87919, 0.0, 8.614194], [6.87919, 1.985851, 10.471381], [5.159393, 4.964628, 7.0], [5.159393, 2.978777, 8.614194], [5.159393, 4.964628, 10.471381], [3.439595, 7.943405, 7.0], [3.439595, 5.957554, 8.614194], [3.439595, 7.943405, 10.471381], [1.719798, 10.922182, 7.0], [1.719798, 8.936331, 8.614194], [1.719798, 10.922182, 10.471381], [10.318785, 1.985851, 7.0], [10.318785, 0.0, 8.614194], [10.318785, 1.985851, 10.471381], [8.598988, 4.964628, 7.0], [8.598988, 2.978777, 8.614194], [8.598988, 4.964628, 10.471381], [6.87919, 7.943405, 7.0], [6.87919, 5.957554, 8.614194], [6.87919, 7.943405, 10.471381], [5.159393, 10.922182, 7.0], [5.159393, 8.936331, 8.614194], [5.159393, 10.922182, 10.471381], [10.447753, 0.588074, 17.074865], [11.533942, 2.051333, 15.519123], [10.447753, 0.588074, 13.963381], [8.275378, 5.604962, 17.074865], [9.361566, 7.06822, 15.519123], [8.275378, 5.604962, 13.963381], [7.913315, 2.469407, 17.074865], [8.999503, 3.932666, 15.519123], [7.913315, 2.469407, 13.963381], [0.672063, 11.24896, 17.074865], [8.637441, 0.797111, 15.519123], [0.672063, 11.24896, 13.963381], [5.740939, 7.486294, 17.074865], [6.827128, 8.949553, 15.519123], [5.740939, 7.486294, 13.963381], [5.378877, 4.35074, 17.074865], [6.465065, 5.813998, 15.519123], [5.378877, 4.35074, 13.963381], [5.016814, 1.215185, 17.074865], [6.103002, 2.678444, 15.519123], [5.016814, 1.215185, 13.963381], [3.206501, 9.367627, 17.074865], [4.292689, 10.830886, 15.519123], [3.206501, 9.367627, 13.963381], [2.844438, 6.232072, 17.074865], [3.930627, 7.695331, 15.519123], [2.844438, 6.232072, 13.963381], [2.482376, 3.096518, 17.074865], [3.568564, 4.559776, 15.519123], [2.482376, 3.096518, 13.963381], [-4.758877, 11.876071, 17.074865], [3.206501, 1.424222, 15.519123], [-4.758877, 11.876071, 13.963381], [0.31, 8.113405, 17.074865], [1.396188, 9.576664, 15.519123], [0.31, 8.113405, 13.963381], [-0.052063, 4.977851, 17.074865], [1.034125, 6.441109, 15.519123], [-0.052063, 4.977851, 13.963381], [-0.414125, 1.842296, 17.074865], [0.672063, 3.305555, 15.519123], [-0.414125, 1.842296, 13.963381], [6.103002, 10.621849, 17.074865], [0.31, 0.17, 15.519123], [6.103002, 10.621849, 13.963381], [-2.224438, 9.994738, 17.074865], [-1.13825, 11.457997, 15.519123], [-2.224438, 9.994738, 13.963381], [-2.586501, 6.859183, 17.074865], [-1.500313, 8.322442, 15.519123], [-2.586501, 6.859183, 13.963381], [10.809816, 3.723629, 17.074865], [-1.862376, 5.186887, 15.519123], [10.809816, 3.723629, 13.963381], [8.637441, 8.740516, 17.074865], [-4.034751, 10.203775, 15.519123], [8.637441, 8.740516, 13.963381]]}, "relaxed": {"symbols": ["Se", "W", "Te", "Se", "W", "Te", "Se", "W", "Te", "Se", "W", "Te", "Se", "W", "Te", "Se", "W", "Te", "Se", "W", "Te", "Se", "W", "Te", "Se", "W", "Te", "Se", "W", "Te", "Se", "W", "Te", "Se", "W", "Te", "Se", "W", "Te", "Se", "W", "Te", "Se", "W", "Te", "Se", "W", "Te", "S", "Mo", "S", "S", "Mo", "S", "S", "Mo", "S", "S", "Mo", "S", "S", "Mo", "S", "S", "Mo", "S", "S", "Mo", "S", "S", "Mo", "S", "S", "Mo", "S", "S", "Mo", "S", "S", "Mo", "S", "S", "Mo", "S", "S", "Mo", "S", "S", "Mo", "S", "S", "Mo", "S", "S", "Mo", "S", "S", "Mo", "S", "S", "Mo", "S", "S", "Mo", "S"], "cell": [[13.75838, 0.0, 0.0], [-6.87919, 11.915108, 0.0], [0.0, 0.0, 24.225594]], "positions": [[-7.1e-05, 1.98586, 7.000022], [-0.000259, -0.000512, 8.607999], [0.002902, 1.987028, 10.455698], [-1.719916, 4.964661, 7.000294], [-1.720102, 2.979539, 8.608473], [-1.719926, 4.965297, 10.461632], [-3.43944, 7.943347, 7.000333], [-3.439173, 5.957706, 8.608601], [-3.441029, 7.945043, 10.460736], [-5.159453, 10.922444, 7.000243], [-5.159312, 8.936139, 8.607323], [-5.160424, 10.918942, 10.459293], [3.439715, 1.985761, 7.000292], [3.439604, 2.4e-05, 8.60871], [3.439281, 1.985317, 10.461244], [1.719689, 4.964697, 7.000382], [1.720794, 2.97919, 8.607676], [1.720121, 4.964216, 10.461366], [-5.4e-05, 7.943503, 7.0], [-0.000278, 5.956676, 8.608015], [-0.002099, 7.942253, 10.45524], [-1.719835, 10.92236, 7.00021], [-1.720611, 8.937019, 8.607893], [-1.718089, 10.924346, 10.459597], [6.878952, 1.985925, 7.000261], [6.879606, 0.000191, 8.608089], [6.877718, 1.985158, 10.459976], [5.159503, 4.964711, 7.0001], [5.158803, 2.97865, 8.608412], [5.15784, 4.967846, 10.457012], [3.439658, 7.943633, 7.000286], [3.438937, 5.957987, 8.607687], [3.439913, 7.94173, 10.461153], [1.719775, 10.922048, 7.000268], [1.720527, 8.936123, 8.60821], [1.722219, 10.922089, 10.459684], [10.318891, 1.986106, 7.000333], [10.318548, 0.000543, 8.607638], [10.318177, 1.986393, 10.460924], [8.599016, 4.964689, 7.000107], [8.598859, 2.977962, 8.607797], [8.600286, 4.961363, 10.457529], [6.87894, 7.943396, 7.000281], [6.879612, 5.958113, 8.608008], [6.88177, 7.944621, 10.460372], [5.159422, 10.922129, 7.000194], [5.159273, 8.936281, 8.608977], [5.156066, 10.923591, 10.45916], [10.448411, 0.587755, 17.223802], [11.532712, 2.051248, 15.662672], [10.448639, 0.584982, 14.098152], [8.275243, 5.604881, 17.224381], [9.361716, 7.069102, 15.662068], [8.27415, 5.608162, 14.105046], [7.913488, 2.468489, 17.224986], [8.999873, 3.93331, 15.662569], [7.916089, 2.470702, 14.099297], [0.671837, 11.249048, 17.223958], [8.637674, 0.797139, 15.661551], [0.667978, 11.250006, 14.100689], [5.740593, 7.485899, 17.224311], [6.827108, 8.949224, 15.66218], [5.737531, 7.485573, 14.099866], [5.378606, 4.350288, 17.224933], [6.464122, 5.814013, 15.663241], [5.379718, 4.346464, 14.104794], [5.017377, 1.214845, 17.223427], [6.104161, 2.67729, 15.662763], [5.01734, 1.214056, 14.098052], [3.205923, 9.367392, 17.223634], [4.293205, 10.830487, 15.662289], [3.206443, 9.368903, 14.098703], [2.84448, 6.232083, 17.22387], [3.930067, 7.695497, 15.662396], [2.845962, 6.232984, 14.097361], [2.482388, 3.09709, 17.224056], [3.568375, 4.559581, 15.661884], [2.481218, 3.09714, 14.097783], [-4.758317, 11.87624, 17.224643], [3.207037, 1.425186, 15.662496], [-4.756264, 11.879526, 14.100963], [0.311194, 8.113316, 17.225594], [1.39634, 9.577813, 15.663109], [0.313308, 8.114419, 14.106618], [-0.051845, 4.977511, 17.22447], [1.035016, 6.440878, 15.662335], [-0.052604, 4.977978, 14.097401], [-0.414299, 1.842115, 17.224607], [0.671491, 3.305986, 15.662368], [-0.416923, 1.841693, 14.107248], [6.10214, 10.622828, 17.224724], [0.31067, 0.169994, 15.663377], [6.104871, 10.621283, 14.101409], [-2.225212, 9.994524, 17.224228], [-1.139393, 11.457632, 15.662529], [-2.226239, 9.992176, 14.101056], [-2.586591, 6.858061, 17.223848], [-1.50006, 8.321497, 15.663064], [-2.585342, 6.855381, 14.098995], [10.810204, 3.724246, 17.223721], [-1.862003, 5.186481, 15.662384], [10.810086, 3.72491, 14.097725], [8.63766, 8.740977, 17.223855], [-4.035254, 10.203955, 15.661894], [8.637117, 8.741526, 14.096623]]}}, "run_times": ["r²SCAN+rVV10 relaxation of a free sheet in VASP, on 9×9 k-points (3 atoms): 325 s on 16 vCPUs (Intel Xeon).", "r²SCAN and HSE06 bands of a free sheet in VASP, on 18×18 k-points, 2 runs (3 atoms): 207 to 241 s each on 16 vCPUs (AMD EPYC, Intel Xeon).", "r²SCAN bands of a free sheet with spin–orbit coupling in VASP, on 36×36 k-points, 2 runs (3 atoms): 238 to 333 s each on 16 vCPUs (AMD EPYC).", "r²SCAN+rVV10 relaxation of a free sheet in VASP, on 10×10 k-points (3 atoms): 214 s on 16 vCPUs (AMD EPYC).", "r²SCAN+rVV10 search for the stack's spacing in VASP, on 2×2 k-points (105 atoms): 7,214 s on 60 vCPUs (AMD EPYC).", "r²SCAN+rVV10 relaxation of the stack in VASP, on 2×2 k-points (105 atoms): 2,317 s on 60 vCPUs (AMD EPYC).", "r²SCAN+rVV10 energy and dipole of the stack in VASP, on 2×2 k-points (105 atoms): 3,083 s on 60 vCPUs (Intel Xeon).", "r²SCAN+rVV10 energy and dipole of the stack's lower sheet in VASP, on 2×2 k-points (48 atoms): 799 s on 60 vCPUs (AMD EPYC).", "r²SCAN+rVV10 energy and dipole of the stack's upper sheet in VASP, on 2×2 k-points (57 atoms): 516 s on 60 vCPUs (Intel Xeon)."]}